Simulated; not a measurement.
{"formula": "HfO2", "space_group": "Pnma", "property": "point defect", "of": {"defect": "S on O's site", "site": ["O", "4c", 0.4775, 0.25, 0.8404]}, "method": {"name": "HSE06 supercell at one k-point, with the atoms held where r²SCAN left them after a search in PBEsol, and corrected for its size", "program": "VASP 6.6.1, with our DFT code for the band gap and the permittivities, and pydefect 0.10.1 for the correction"}, "notes": ["No charge more positive than +4 was calculated, though it may reach one, so a level may be missing. An electron that might trap itself beside it wasn't sought. Only the nearest neighbours are listed, so longer bonds may be left out.", "The remaining notes are on the crystal's structure and ground state.", "The gap in r²SCAN is typically 20 to 30% too narrow, by our tests."], "caution": "Some of these results are doubtful; see the notes after them.", "structure": {"cell": {"a": 5.541, "b": 3.317, "c": 6.468}, "sites": [["Hf", "4c", 0.2479, 0.25, 0.109], ["O", "4c", 0.3602, 0.25, 0.4244], ["O", "4c", 0.4775, 0.25, 0.8404]], "relaxed_in": "r²SCAN", "starting_structure": "a calculated one from the Materials Project"}, "values": {"host_band_gap_eV": 4.98, "stable_charges": [4, 2, 0], "further_charges_may_be_stable": true, "transition_levels": [{"charges": "+4/+2", "above_valence_band_eV": 1.29, "below_conduction_band_eV": 3.69}, {"charges": "+2/0", "above_valence_band_eV": 1.58, "below_conduction_band_eV": 3.4}]}, "ground_state": {"method": "r²SCAN", "program": "our DFT code", "energy_above_hull_meV_per_atom": 116, "magnetic_order": "none"}, "notes_on_the_results": {"notes": ["Charges from +4 to −2 were calculated, in a supercell of 96 atoms whose images lie 10.8 Å apart. There, at one mean-value k-point, away from Γ, VASP relaxed 23 defect structures with PBEsol, and then, with r²SCAN, the best at each charge that the defect held. A relaxation stops, often at its first step in the second functional, once it is predicted to gain under 4 meV more in the first or 8 meV in the second, and that gain is counted. One that runs out of steps may have up to 50 meV left. The size correction (after Kumagai and Oba) uses a static permittivity of 25 to 27 by axis. Of two sites it is on the one that is lowest at a charge of 0, by 1.64 eV in PBEsol. Its other charges were started only there, and on another site its levels may differ.", "VASP then ran HSE06 on six of the defect's structures and on the perfect cell, with the atoms held. Those are the states that were stable in r²SCAN or might become so, and the hybrid hasn't tested any other charge. The valence-band top is the perfect cell's highest level, moved by r²SCAN's step from its k-point to the true top, and the gap of 5.0 eV is HSE06's by our DFT code. These values leave out spin–orbit coupling, which narrows the ground state's gap by 0.05 eV.", "As the Fermi level rises through the gap, the defect's charge goes from +4 to +2, then 0. (+4/+2) lies 1.29 eV above the valence-band top and 3.69 eV below the conduction-band bottom. It takes more than one electron at once (negative U), and there the charge +3 lies 0.75 eV higher. (+2/0) lies 1.58 eV above the valence-band top and 3.40 eV below the conduction-band bottom. It takes more than one electron at once (negative U), and there the charge +1 lies 0.58 eV higher. No negative state was found to be stable in the gap.", "Counting from the valence-band top, the study from r²SCAN's energies, in the same gap, has (+4/+2) at 1.17 eV; (+2/0) at 1.46 eV.", "At a charge of 0, it has 5 Hf at 2.41 to 2.57 Å and 8 O at 2.56 to 2.78 Å, where O had 5 Hf at 2.15 to 2.56 Å and 8 O at 2.55 to 2.77 Å. At a charge of +2, it has 4 O at 1.74 to 2.64 Å and 2 Hf at 2.49 to 2.60 Å, where O had 5 Hf at 2.15 to 2.56 Å and 5 O at 2.55 to 2.61 Å (of which 3 Hf are now 2.52 to 2.69 Å away and 1 O is now 2.83 Å away), and one O atom has moved 0.8 Å towards the defect's site. At a charge of +4, it has 4 O at 1.61 to 2.49 Å and 2 Hf at 2.56 Å, where O had 5 Hf at 2.15 to 2.56 Å and 5 O at 2.55 to 2.61 Å (of which 3 Hf are now 2.68 to 2.84 Å away and 1 O is now 2.99 Å away), and lies 0.4 Å off the site, and 2 O atoms have moved 0.7 Å towards the defect's site.", "At a charge of +2, HSE06 leaves a force of 0.8 eV/Å, net of any in the perfect cell, on an atom, so that state might gain up to some tenths of an eV by relaxing.", "HSE06 often makes so wide a gap too narrow, by a few tenths of an eV or, in the widest, by over 2 eV, so levels may lie further from one edge or both than is given, and one just inside the true gap may be missed.", "The remaining notes are on the crystal's structure and ground state.", "The crystal lies 116 meV per atom above another structure of this formula, a measured one (COD 1528988) in space group P2_1/c."], "on_the_method": {"known_error": "This sort of defect wasn't checked systematically, but donors' levels deeper than 0.1 eV were 0.3 eV from measured ones on average, and anion vacancies' 0.5 eV."}}, "run_times": {"this_property": ["Our DFT code, r²SCAN single point (12 atoms, 72 k-points): 4 s on 4 vCPUs (Intel Xeon 6975P-C).", "Our DFT code, HSE06 single point (12 atoms, 54 k-points): 21 s on 16 vCPUs (AMD EPYC).", "Our DFT code, r²SCAN single point with band energies (12 atoms, 250 k-points, bands at 4 k-points): 8 s on 4 vCPUs (AMD EPYC 9R45).", "Our DFT code, r²SCAN DFPT Γ-point phonons, permittivity and Born charges with their ground state (12 atoms, 72 k-points, further k-points of its own for the field's response): 21 s on 16 vCPUs (AMD EPYC).", "pydefect, finite-size charge corrections, 35 runs: 2 to 4 s each on 4 vCPUs, summing to 79 s.", "Its runs, timed or not, include those on the perfect crystal, and the semilocal search for the defect's structures."]}}